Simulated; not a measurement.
{"formula": "AuTi4N2S", "space_group": "P-6m2", "property": "plasma frequency and Fermi velocity", "method": {"name": "r²SCAN", "program": "The DFT code and BoltzTraP2 26.3.1", "known_error": "In our tests on 28 metals, its plasma frequencies missed the measured ones by 13% in the median and were mostly too high, most of all in the magnets Fe and FeSn, at 1.7 and 2.6 times the measured."}, "notes": ["BoltzTraP2 interpolated the bands from 425 irreducible k-points. The sums over the Fermi surface are at 300 K, without spin–orbit coupling. The plasma frequency is Drude's, unscreened. All electrons are taken to have one mean free path λ, which isn't calculated. Correlations that make electrons heavier are left out."], "structure": {"cell": {"a": 3.107, "c": 12.183}, "sites": [["Au", "1a", 0, 0, 0], ["Ti", "2g", 0, 0, 0.3605], ["Ti", "2h", "1/3", "2/3", 0.1801], ["N", "2i", "2/3", "1/3", 0.2669], ["S", "1d", "1/3", "2/3", 0.5]], "relaxed_in": "r²SCAN", "starting_structure": "a calculated one from the Open Quantum Materials Database"}, "values": {"plasma_frequency_eV": 3.73, "rms_fermi_velocity_1e5_m_per_s": 2.95, "resistivity_times_mean_free_path_1e-16_ohm_m2": 12.0, "lowest_plasma_frequency_eV": 2.54, "highest_plasma_frequency_eV": 4.2, "resistivity_times_mean_free_path_along_best_axis_1e-16_ohm_m2": 9.73, "resistivity_times_mean_free_path_along_worst_axis_1e-16_ohm_m2": 23.0}, "ground_state": {"method": "r²SCAN", "program": "dft", "energy_above_hull_meV_per_atom": 53, "magnetic_order": "none"}, "notes_on_the_results": {"notes": ["The plasma frequency is 4.20 eV in the ab plane and 2.54 along c, with a root mean square of 3.73. On their own k-mesh, these sums have 0.78 states per eV and atom at the Fermi level.", "The resistivity times λ is 9.73 × 10⁻¹⁶ Ω m² in the ab plane and 23.0 along c, with a harmonic mean of 12.0."]}, "run_times": {"this_property": ["r²SCAN single point with band energies, 2 runs (8 atoms, 676 k-points): 17 s (bands at 81 k-points) and 24 s (bands at 192 k-points) on 4 vCPUs (AMD EPYC).", "r²SCAN single point with band energies, 3 runs (8 atoms, 676 k-points): from 11 s (bands at 425 k-points) to 20 s (bands at 320 k-points) on 16 vCPUs (AMD EPYC), summing to 44 s.", "BoltzTraP2, band interpolation and Boltzmann transport, 3 runs (8 atoms, 5 bands): from 3 s (81 irreducible k-points) to 5 s (425 irreducible k-points) on 4 vCPUs (Intel Xeon), summing to 12 s.", "Together these used 15 vCPU-minutes."]}}